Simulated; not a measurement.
{"formula": "CaGe2O5", "space_group": "C2/c", "property": "point defect", "of": {"defect": "La on Ca's site"}, "method": {"name": "HSE06 supercell at one k-point, with the atoms held where r²SCAN left them after a search in PBEsol, and corrected for its size", "program": "VASP 6.6.1, with our DFT code for the band gap and the permittivities, and pydefect 0.10.1 for the correction"}, "notes": ["Charges from +1 to −1 were calculated, in a supercell of 80 atoms whose images lie 9.8 Å apart. There, at one mean-value k-point, away from Γ, VASP relaxed eleven defect structures with PBEsol, and then, with r²SCAN, the best at each charge that the defect held. A relaxation stops, often at its first step in the second functional, once it is predicted to gain under 4 meV more in the first or 8 meV in the second, and that gain is counted. One that runs out of steps may have up to 50 meV left. The size correction (after Kumagai and Oba) uses a static permittivity of 10.7 to 12.2 by axis.", "Only the nearest neighbours are listed, so longer bonds may be left out.", "The remaining notes are on the crystal's structure and ground state.", "A measured crystal that otherwise matches it is reported with a distortion to a lower symmetry, which the calculated one lacks.", "The gap in r²SCAN is typically 20 to 30% too narrow, by our tests."], "caution": "Some of these results are doubtful; see the notes after them.", "structure": {"cell": {"a": 6.558, "b": 8.786, "c": 6.887, "beta": 113.21}, "sites": [["Ca", "4e", 0, 0.3291, 0.25], ["Ge", "4a", 0, 0, 0], ["Ge", "4e", 0, 0.685, 0.25], ["O", "4e", 0, 0.0689, 0.25], ["O", "8f", 0.1055, 0.202, 0.6017], ["O", "8f", 0.1934, 0.44, 0.9267]], "relaxed_in": "r²SCAN", "starting_structure": "a calculated one from the Materials Project"}, "values": {"host_band_gap_eV": 4.63, "stable_charges": [1, 0], "transition_levels": [{"charges": "+1/0", "above_valence_band_eV": 4.59, "below_conduction_band_eV": 0.04, "kind": "shallow donor"}]}, "ground_state": {"method": "r²SCAN", "program": "our DFT code", "energy_above_hull_meV_per_atom": 0, "magnetic_order": "none"}, "notes_on_the_results": {"notes": ["VASP then ran HSE06 on three of the defect's structures and on the perfect cell, with the atoms held. Those are the states that were stable in r²SCAN or might become so, with any other spin that lay lowest in PBEsol but that neither of the two could hold, and the hybrid hasn't tested any other charge. The valence-band top is the perfect cell's highest level, moved by r²SCAN's step from its k-point to the true top, and the gap of 4.6 eV is HSE06's by our DFT code.", "As the Fermi level rises through the gap, the defect's charge goes from +1 to 0. (+1/0) is shallow: no deeper state of its electron was found, and a hydrogen-like model with a calculated band mass of 0.36 free-electron masses binds it by roughly 0.038 eV. No negative state was found to be stable in the gap (though the crossing (+1/−1) lies only 0.22 eV inside the conduction band).", "Counting from the valence-band top, the study from r²SCAN's energies, in the same gap, has (+1/0) shallow, about 0.038 eV from the conduction-band bottom by a hydrogen-like model.", "At a charge of +1, it has 7 O at 2.35 to 2.54 Å, where Ca had 7 O at 2.29 to 2.50 Å.", "In HSE06 some of the charge is in a band at a charge of 0, so that state is left out.", "Where La has a partly filled d or f shell, its levels are less sure, since its structures and spins come from semilocal functionals, and a hybrid too can misplace such a shell. At a charge of −1 the extra electrons spread widely from each of the search's usual starting structures that settled in PBEsol, whose conduction band lies too low. So four distorted starting structures were relaxed again at a k-point where that band lies 0.90 eV higher. The lowest structure that kept those electrons localised was relaxed in r²SCAN at the usual k-point, and kept them there too.", "These further numbers aren't settled. A state at a charge of 0 isn't counted, since some of the charge is in a band. If it is counted, then by HSE06's own states, at +1, 0 and −1, (+1/0) lies 0.28 eV inside the conduction band. The energy of so spread an electron depends on the cell. At its one k-point, the perfect crystal's lowest empty level lies 0.58 eV above the conduction-band bottom, and the electron gains up to 0.14 eV by exchange with itself.", "A shallow level's depth isn't the hybrid's own, since the model takes its mass and permittivity from the study in r²SCAN. HSE06 often makes so wide a gap too narrow, by a few tenths of an eV or, in the widest, by over 2 eV, so levels may lie further from one edge or both than is given, and one just inside the true gap may be missed.", "Another form of this crystal is 2 meV per atom lower, so this one may be unstable to a distortion that this supercell can't hold."], "on_the_method": {"known_error": "Twenty donors' levels were 0.13 eV from measured ones on average, but the eight deeper than 0.1 eV were 0.3 off and the worst 1.2."}}, "run_times": {"this_property": ["Our DFT code, r²SCAN single point (16 atoms, 48 k-points): 11 s on 4 vCPUs (Intel Xeon).", "Our DFT code, HSE06 single point with band energies (16 atoms, 30 k-points, bands at 1 k-point): 35 s on 16 vCPUs (Intel Xeon).", "Our DFT code, r²SCAN single point with band energies (16 atoms, 135 k-points, bands at 4 k-points): 22 s on 4 vCPUs (Intel Xeon).", "Our DFT code, r²SCAN DFPT Γ-point phonons, permittivity and Born charges with their ground state (16 atoms, 48 k-points, further k-points of its own for the field's response): 35 s on 16 vCPUs (AMD EPYC).", "pydefect, finite-size charge corrections, 20 runs: 2 to 4 s each on 4 vCPUs (AMD EPYC), summing to 59 s.", "Its runs, timed or not, include those on the perfect crystal, and the semilocal search for the defect's structures."]}}